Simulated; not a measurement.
{"fragment": "SiClN(CH3)2", "formula": "SiC2H6NCl", "face": "hexagonal MoSi₂(10-11)", "about": "Part of a network of reactions for the thermal atomic layer deposition of MoSi2 on itself. The slab was cut from the crystal at rev-vdW-DF2's lattice (a = 4.612, c = 6.600 Å), and is 6.8 Å thick, with its lowest 45% of atoms held and Si outermost. In rev-vdW-DF2 it had the lowest surface energy, by only 0.7%, of 24 endings of 6 low-index faces that aren't polar, each in its smallest cell, at chemical potentials midway between those of the film's equilibria with its two neighbouring solids. In rev-vdW-DF2's tests of this slab with Cl, CO and an adatom, a finer k-mesh than the energies' moved an energy of adsorption by up to 0.02 eV (1.5%), a wider cell (where the site was the same) by 0.02 eV (1.3%), and more held layers by 0.03 eV (2.0%), where the percentages are of those energies' mean size. The solid MoSi2 of a cycle's reactions is the usual form, against which this one's static energy is +0.028 eV an atom in rev-vdW-DF2. The film is taken to be this form of the crystal, though it may grow in another, or be amorphous.", "method": "Plane-wave PAW DFT. rev-vdW-DF2 made the structures and vibrations, from starts that learned potentials proposed, and r²SCAN+rVV10, optB88-vdW and RPBE are single points on those structures. optB88-vdW is close kin to rev-vdW-DF2, so their agreement shows little, and RPBE has no dispersion, so it binds large fragments too weakly. A star marks what is adsorbed. Each fragment is alone in its cell on a clean face, where a film that grows is crowded and rough. Energies are electronic, with no zero-point energy unless they say so. The slab is Mo18Si42, with its lowest 27 atoms held, in a cell of 1.07 nm² by 22.5 Å, with a dipole correction. Its k-mesh is 2×2 shifted for structures and 3×3 for energies, which are extrapolated from a Gaussian smearing of 0.2 eV. Each energy had a search for lower electronic states. rev-vdW-DF2's also tested for a magnet, and the other methods have spin only where it found one. Free molecules and solids were relaxed in rev-vdW-DF2 too, in cells and meshes of their own, and each method has one cutoff for them and the slab. Atoms count as bonded within 1.22 times the sum of their covalent radii plus 0.1 Å, and hollows of different stacking aren't told apart. Wavenumbers are with the slab held still, so by the reduced mass the stretch of a bond to one of its atoms is too low, by up to about half where that atom is much the lighter.", "search": "The learned potential PET-MAD relaxed 112 starts, which were made by docking it at random sites. It then tried 96 changes to the lowest. Another learned potential relaxed 144 more starts. DFT relaxed 3 of the proposed structures.", "known_errors": ["Against 9 binding energies of H, O and small molecules on Ru, Rh and Ir, derived from measurements, the mean absolute error was 0.33 eV (29% of the mean size) in rev-vdW-DF2, 0.49 (43%) in r²SCAN+rVV10, 0.33 (29%) in optB88-vdW and 0.29 (25%) in RPBE. In rev-vdW-DF2, all of them were too strong. RPBE's error is mostly that of NH₃ and two alkanes, which it binds too weakly or not at all. In rev-vdW-DF2, 7 differences between them of over 0.2 eV (0.61 on average) were 25% off, and 100% had the right sign. So rev-vdW-DF2 missed our pass mark (0.2 eV and 25%, with differences under 50% off and 85% right in sign). Trends between faces are barely tested. No measured case had a halogen, a precursor or a large ligand, or was on Mo or a compound.", "A random 75 early fragments were searched again, about three times as hard and from another seed. In rev-vdW-DF2 that found a state over 0.1 eV lower (3% of a mean formation energy) in 6 of them, by at most 0.8 eV. The larger ones among them had had about 50 to 65 starts on PET-MAD, where later ones have 112."], "first_starts_that_became_something_else_on_PET-MAD": {"SiN(CH3)2* + Cl*": 5, "N(CH3)2* + SiCl*": 2}, "formation_energy_eV": {"reaction": "2 CH4(g) + NH3(g) + SiH4(g) + HCl(g) → SiClN(CH3)2* + 5 H2(g)", "rev-vdW-DF2": -0.93, "r²SCAN+rVV10": -0.78, "optB88-vdW": -0.85, "RPBE": 0.92, "range": "1.85 eV, 213% of their mean size (0.15 eV without RPBE)", "signs": "differ, but only by RPBE's"}, "in_rev-vdW-DF2": {"bonded": "N to 1 Si; Si to 2 Mo and 3 Si", "bonds_to_the_slab_Å": {"N5–Si(s)": [1.96], "Si10–Mo(s)": [2.59, 2.62], "Si10–Si(s)": [2.62, 2.67, 2.89]}, "own_bonds_Å": {"C1–N5": 1.49, "N5–C6": 1.49, "N5–Si10": 1.96, "Si10–Cl11": 2.12}, "bader_charge_e": -0.43, "bader_charges_e": {"C1": 0.27, "N5": -1.47, "C6": 0.27, "Si10": 1.06, "Cl11": -0.74}, "work_function_eV": {"clean": 5.07, "with_it": 4.44}, "d_band_centre_of_the_bonded_atoms_when_clean_eV": -0.19, "largest_move_of_a_slab_atom_Å": 0.22, "poses_and_their_eV_above_it_on_the_structures_mesh": [["N to 1 Si; Si to 2 Mo and 3 Si", 0.0], ["N to 1 Si; Si to 1 Mo and 2 Si", 0.06], ["N to 1 Si; Si to 2 Mo and 1 Si", 0.5]], "structure_Å": "C1 0.00 0.00 2.19; H2 -0.26 -1.04 2.41; H3 0.95 0.02 1.63; H4 0.13 0.56 3.12; N5 -1.10 0.63 1.39; C6 -2.29 0.62 2.28; H7 -2.48 -0.41 2.62; H8 -3.18 0.97 1.74; H9 -2.10 1.27 3.15; Si10 -0.42 2.28 0.57; Cl11 0.35 3.12 2.36; Si(s) -1.39 0.00 -0.44; Mo(s) 0.76 1.38 -1.56; Mo(s) -0.63 4.20 -1.20; Si(s) 1.83 3.66 -0.60; Si(s) -2.90 2.84 -0.03"}, "run_times": ["a search for a fragment's poses with the learned potential PET-MAD (71 atoms): 513 s on 16 vCPUs (AMD EPYC).", "relaxations with a learned potential, and not DFT (71 atoms): 25 s on one shared H100.", "rev-vdW-DF2 relaxation of a slab, 4 runs (60 to 71 atoms): 35 to 150 s each on 16 vCPUs (AMD EPYC, Intel Xeon).", "rev-vdW-DF2 single point on a slab, with a search for lower electronic states, 4 runs (60 to 71 atoms): 17 to 202 s each on 16 vCPUs (AMD EPYC, Intel Xeon).", "r²SCAN+rVV10 single point on a slab, with a search for lower electronic states, 2 runs (60 to 71 atoms): 61 to 76 s each on 16 vCPUs (AMD EPYC).", "optB88-vdW single point on a slab, with a search for lower electronic states, 2 runs (60 to 71 atoms): 32 to 101 s each on 16 vCPUs (AMD EPYC, Intel Xeon).", "RPBE single point on a slab, with a search for lower electronic states, 2 runs (60 to 71 atoms): 23 to 34 s each on 16 vCPUs (AMD EPYC, Intel Xeon).", "rev-vdW-DF2 force constants of an adsorbate by finite differences in the DFT code, 2 runs (71 atoms): 257 to 656 s each on 16 vCPUs (AMD EPYC)."]}